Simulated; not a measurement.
{"formula": "Y3CrC3", "space_group": "Cmcm", "property": "magnetic ground state among collinear orders", "method": {"name": "r²SCAN", "program": "dft", "known_error": "On metals with no moment on V to Ni or in an f shell in our tests, it told rightly whether a magnet has a net moment or is an antiferromagnet in 4 of 7, gave moments to 7 of 18 that have no magnetic order, and made weak magnets' moments several times too large. Its competing phases and elements may have used any of our builds. Put on one zero, their energies agreed within 0.13 meV per atom in nine of ten, but about one magnetic run in fifty ended in another state."}, "notes": ["The moments are spins alone, and a site's is that within a sphere whose radius is about 0.4 of its atom's shortest bond.", "A label such as Y1 counts that element's sites, in the structure's order.", "The polarisation is averaged over about 0.1 eV."], "caution": "Some of these results are doubtful; see the notes after them.", "values": {"magnetic_order": "ferromagnetic", "kind_of_order_is_decided_in_this_method": true, "net_moment_μB_per_formula_unit": 0.59, "magnetisation_T": 0.06, "site_moments_μB": {"Y1": 0.07, "Y2": 0.05}, "spin_polarisation_at_fermi_level_percent": 22, "list_of_orders": [{"order": "parallel spins", "energy_meV_per_magnetic_atom": 0}, {"order": "no moments", "energy_meV_per_magnetic_atom": 10.9}]}, "structure": {"cell": {"a": 8.557, "b": 10.415, "c": 5.104}, "sites": [["Y", "4c", 0, 0.1099, 0.25], ["Y", "8g", 0.2104, 0.3816, 0.25], ["Cr", "4c", 0, 0.6973, 0.25], ["C", "4c", 0, 0.8737, 0.25], ["C", "8g", 0.195, 0.6252, 0.25]], "relaxed_in": "r²SCAN", "starting_structure": "a calculated one, made by putting other elements into a structure from the Materials Project or the Crystallography Open Database and relaxing it with the learned potential PET-OMat"}, "ground_state": {"method": "r²SCAN", "program": "dft", "energy_above_hull_meV_per_atom": 0}, "notes_on_the_results": {"notes": ["By their coarse meshes of k-points, the list's energies can be several meV off.", "DFT often gives a metal weak moments that the real one lacks, so this one's may not be real.", "This is the lowest state found from seven collinear starts. The list's distances and energies, per Y, are from rougher runs with fewer k-points, on the structure relaxed from parallel spins. With the two compared states relaxed and with the full k-points, the best other state lies 9.9 meV per Y higher. Most of the moment lies outside the spheres of the atoms that count as magnetic, so these energies aren't couplings between those atoms' spins."]}}